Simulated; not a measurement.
{"formula": "Ba2CoO4", "space_group": "Cmcm", "property": "magnetic ground state among collinear orders", "method": {"name": "r²SCAN+U (U = 2.3 eV on Co)", "program": "dft", "known_error": "On oxides and halides with a U in our tests, it told rightly whether a magnet has a net moment or is an antiferromagnet in 158 of 184, missed measured ordered moments by 0.3 μB on average, and gave an order to 10 of 11 that really have none. Its competing phases and elements may have used any of our builds. Put on one zero, their energies agreed within 0.13 meV per atom in nine of ten, but about one magnetic run in fifty ended in another state."}, "notes": ["The moments are spins alone, and a site's is that within a sphere whose radius is about 0.4 of its atom's shortest bond.", "A label such as O1 counts that element's sites, in the structure's order.", "In our tests on oxides, the gap in r²SCAN with a U missed measured ones by 0.5 eV on average, and was about as often too wide as too narrow."], "caution": "Some of these results are doubtful; see the notes after them.", "structure": {"cell": {"a": 8.078, "b": 11.848, "c": 5.703}, "sites": [["Ba", "8g", 0.2428, 0.1413, 0.25], ["Co", "4c", 0, 0.8574, 0.25], ["O", "8f", 0, 0.2386, 0.5049], ["O", "8g", 0.1943, 0.9277, 0.25]], "relaxed_in": "r²SCAN+U (U = 2.3 eV on Co)", "starting_structure": "a calculated one from the Alexandria database"}, "values": {"magnetic_order": "antiferromagnetic", "kind_of_order_is_decided_in_this_method": true, "net_moment_μB_per_formula_unit": 0.0, "site_moments_μB": {"Co": [2.92, -2.92], "O1": [0.37, -0.37], "O2": [0.39, -0.39]}, "list_of_orders": [{"order": "the ground state's order (spins opposed in half of the Co–Co pairs at 4.42 Å, half at 5.56 Å and none at 7.17 Å)", "energy_meV_per_magnetic_atom": -24}, {"order": "spins opposed in half of the Co–Co pairs at 4.42 Å, half at 5.56 Å and half at 7.17 Å", "energy_meV_per_magnetic_atom": -24}, {"order": "spins opposed in half of the Co–Co pairs at 4.42 Å, half at 5.56 Å and all at 7.17 Å", "energy_meV_per_magnetic_atom": -23}, {"order": "spins opposed in all of the Co–Co pairs at 4.42 Å, all at 5.56 Å and none at 7.17 Å", "energy_meV_per_magnetic_atom": -12.7}, {"order": "parallel spins", "energy_meV_per_magnetic_atom": 0}]}, "ground_state": {"method": "r²SCAN+U", "program": "dft", "energy_above_hull_meV_per_atom": 122}, "notes_on_the_results": {"notes": ["By their coarse meshes of k-points, the list's energies can be several meV off.", "The crystal lies 122 meV per atom above another structure of this formula, one from the Materials Project in space group P2_1/c.", "Spins are opposed in half of the Co–Co pairs at 4.42 Å and in half at 5.56 Å. The spins form (001) layers 2.9 Å apart, two up and two down.", "This is the lowest state found from ten collinear starts. The list's distances and energies, per Co, are from rougher runs with fewer k-points, on the structure relaxed from parallel spins. With the full k-points, and relaxed only where that promised a gain, this state lies 24 meV per Co below parallel spins. Relaxing this order promised next to no gain, so its structure is the one to which the parallel start relaxed. The list leaves out further states, from −8.7 up."]}}